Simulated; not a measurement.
{"formula": "Rb2CoO3", "space_group": "Cmce", "property": "infrared spectrum", "method": {"name": "r²SCAN+U (U = 2.3 eV on Co), from the harmonic vibrations at Γ and the Born charges, with those charges from Berry phases, and with the electronic permittivity in HSE06", "program": "dft", "known_error": "In our tests of r²SCAN on 200 measured infrared and Raman lines of 41 crystals, half of the frequencies were within 1.6% and nine in ten within 7%, soft ones worst, but no intensity was compared with a measurement; none of those tests was on a magnet."}, "notes": ["In our tests HSE06's electronic permittivity was 5% below the measured one in MnO, and 7 to 25% below PBEsol+U's in four oxides.", "By symmetry, the optical modes are 11Ag + 7B1g + 6B2g + 12B3g, seen in Raman spectra alone; 11B1u + 10B2u + 6B3u, seen in infrared spectra alone; and 6Au, seen in neither.", "Only a few kinds of bond are examined in naming a mode's motion, so it may also stretch others.", "The lines are at their harmonic, transverse frequencies. Stability away from Γ wasn't calculated. Intensities are areas, averaged over directions and for a mole of the formula as it's written. A relative one has the largest as 100, and is null where symmetry forbids the line. Brackets give the direction of the field that is absorbed. Only the main shares of the kinetic energy are given.", "The remaining notes are on the crystal's structure and ground state.", "In our tests on oxides, the gap in r²SCAN with a U missed measured ones by 0.5 eV on average, and was about as often too wide as too narrow.", "r²SCAN+U can choose the wrong magnetic order, or give one to a crystal that really has none."], "structure": {"cell": {"a": 5.846, "b": 11.825, "c": 13.163}, "sites": [["Rb", "8f", 0, 0.0587, 0.1405], ["Rb", "8f", 0, 0.1363, 0.5751], ["Co", "8f", 0, 0.2432, 0.3293], ["O", "8e", 0.25, 0.2733, 0.25], ["O", "8f", 0, 0.0988, 0.3606], ["O", "8f", 0, 0.1682, 0.9356]], "relaxed_in": "r²SCAN+U (U = 2.3 eV on Co)", "starting_structure": "a calculated one from the Materials Cloud three-dimensional crystals database, as copied in the data set Massive Atomic Diversity"}, "values": {"infrared_active_lines": 27, "strongest_line_cm-1": 619, "its_intensity_km_per_mol": 891, "total_intensity_km_per_mol": 2491, "highest_polar_longitudinal_frequency_cm-1": 745, "lines": [{"frequency_cm-1": 42, "symmetry": "B1g", "relative_intensity": null, "raman_active": true, "kinetic_energy": "Rb 61%, Co 24%, O 16%"}, {"frequency_cm-1": 43, "symmetry": "B1u (∥ c)", "relative_intensity": 0, "raman_active": false, "kinetic_energy": "Rb 86%"}, {"frequency_cm-1": 47, "symmetry": "Ag", "relative_intensity": null, "raman_active": true, "kinetic_energy": "Rb 51%, Co 28%, O 22%"}, {"frequency_cm-1": 51, "symmetry": "Au", "relative_intensity": null, "raman_active": false, "kinetic_energy": "Rb 78%, O 18%"}, {"frequency_cm-1": 55, "symmetry": "B2g", "relative_intensity": null, "raman_active": true, "kinetic_energy": "Rb 70%, O 27%"}, {"frequency_cm-1": 55, "symmetry": "B3g", "relative_intensity": null, "raman_active": true, "kinetic_energy": "Rb 96%"}, {"frequency_cm-1": 63, "symmetry": "Ag", "relative_intensity": null, "raman_active": true, "kinetic_energy": "Rb 83%"}, {"frequency_cm-1": 75, "symmetry": "B2u (∥ b)", "relative_intensity": 0, "raman_active": false, "kinetic_energy": "Rb 93%"}, {"frequency_cm-1": 75, "symmetry": "B1g", "relative_intensity": null, "raman_active": true, "kinetic_energy": "Rb 89%"}, {"frequency_cm-1": 81, "symmetry": "B1u (∥ c)", "relative_intensity": 0, "raman_active": false, "kinetic_energy": "Rb 93%"}, {"frequency_cm-1": 82, "symmetry": "B3g", "relative_intensity": null, "raman_active": true, "kinetic_energy": "Rb 66%, Co 20%"}, {"frequency_cm-1": 84, "symmetry": "B3u (∥ a)", "relative_intensity": 1, "raman_active": false, "kinetic_energy": "Rb 88%"}, {"frequency_cm-1": 86, "symmetry": "B3g", "relative_intensity": null, "raman_active": true, "kinetic_energy": "Rb 97%"}, {"frequency_cm-1": 87, "symmetry": "B2u (∥ b)", "relative_intensity": 0, "raman_active": false, "kinetic_energy": "Rb 81%"}, {"frequency_cm-1": 91, "symmetry": "B2g", "relative_intensity": null, "raman_active": true, "kinetic_energy": "Rb 98%"}, {"frequency_cm-1": 93, "symmetry": "Ag", "relative_intensity": null, "raman_active": true, "kinetic_energy": "Rb 92%"}, {"frequency_cm-1": 95, "symmetry": "B1u (∥ c)", "relative_intensity": 0, "raman_active": false, "kinetic_energy": "Rb 100%"}, {"frequency_cm-1": 96, "symmetry": "Au", "relative_intensity": null, "raman_active": false, "kinetic_energy": "Rb 94%"}, {"frequency_cm-1": 99, "symmetry": "Ag", "relative_intensity": null, "raman_active": true, "kinetic_energy": "Rb 91%"}, {"frequency_cm-1": 101, "symmetry": "B3g", "relative_intensity": null, "raman_active": true, "kinetic_energy": "Rb 92%"}, {"frequency_cm-1": 102, "symmetry": "B2u (∥ b)", "relative_intensity": 4, "raman_active": false, "kinetic_energy": "Rb 54%, O 24%, Co 21%"}, {"frequency_cm-1": 108, "symmetry": "B2u (∥ b)", "relative_intensity": 1, "raman_active": false, "kinetic_energy": "Rb 91%"}, {"frequency_cm-1": 118, "symmetry": "Ag", "relative_intensity": null, "raman_active": true, "kinetic_energy": "Rb 67%, Co 17%, O 17%"}, {"frequency_cm-1": 120, "symmetry": "B2g", "relative_intensity": null, "raman_active": true, "kinetic_energy": "O 65%, Rb 31%"}, {"frequency_cm-1": 120, "symmetry": "B3u (∥ a)", "relative_intensity": 6, "raman_active": false, "kinetic_energy": "Rb 47%, Co 32%, O 21%"}, {"frequency_cm-1": 121, "symmetry": "B1g", "relative_intensity": null, "raman_active": true, "kinetic_energy": "Rb 48%, Co 30%, O 22%"}, {"frequency_cm-1": 121, "symmetry": "Au", "relative_intensity": null, "raman_active": false, "kinetic_energy": "O 71%, Rb 24%"}, {"frequency_cm-1": 135, "symmetry": "B3g", "relative_intensity": null, "raman_active": true, "kinetic_energy": "Rb 41%, Co 37%, O 22%"}, {"frequency_cm-1": 139, "symmetry": "B1u (∥ c)", "relative_intensity": 9, "raman_active": false, "kinetic_energy": "Rb 47%, Co 29%, O 24%"}, {"frequency_cm-1": 143, "symmetry": "B1u (∥ c)", "relative_intensity": 1, "raman_active": false, "kinetic_energy": "O 46%, Co 42%"}, {"frequency_cm-1": 146, "symmetry": "B3u (∥ a)", "relative_intensity": 3, "raman_active": false, "kinetic_energy": "O 98%"}, {"frequency_cm-1": 149, "symmetry": "B3g", "relative_intensity": null, "raman_active": true, "kinetic_energy": "Co 49%, O 45%"}, {"frequency_cm-1": 155, "symmetry": "B1g", "relative_intensity": null, "raman_active": true, "kinetic_energy": "O 99%"}, {"frequency_cm-1": 172, "symmetry": "B2u (∥ b)", "relative_intensity": 4, "raman_active": false, "kinetic_energy": "O 76%"}, {"frequency_cm-1": 173, "symmetry": "Ag", "relative_intensity": null, "raman_active": true, "kinetic_energy": "O 75%"}, {"frequency_cm-1": 205, "symmetry": "Au", "relative_intensity": null, "raman_active": false, "kinetic_energy": "O 92%"}, {"frequency_cm-1": 208, "symmetry": "B1g", "relative_intensity": null, "raman_active": true, "kinetic_energy": "O 97%"}, {"frequency_cm-1": 212, "symmetry": "B3u (∥ a)", "relative_intensity": 0, "raman_active": false, "kinetic_energy": "O 99%"}, {"frequency_cm-1": 217, "symmetry": "B2g", "relative_intensity": null, "raman_active": true, "kinetic_energy": "O 90%"}, {"frequency_cm-1": 232, "symmetry": "Ag", "relative_intensity": null, "raman_active": true, "kinetic_energy": "O 61%, Co 38%"}, {"frequency_cm-1": 237, "symmetry": "B3g", "relative_intensity": null, "raman_active": true, "kinetic_energy": "O 77%, Co 21%"}, {"frequency_cm-1": 239, "symmetry": "B1u (∥ c)", "relative_intensity": 0, "raman_active": false, "kinetic_energy": "O 75%, Co 25%"}, {"frequency_cm-1": 245, "symmetry": "B2u (∥ b)", "relative_intensity": 1, "raman_active": false, "kinetic_energy": "O 49%, Co 48%"}, {"frequency_cm-1": 286, "symmetry": "Au", "relative_intensity": null, "raman_active": false, "kinetic_energy": "O 94%"}, {"frequency_cm-1": 286, "symmetry": "B2g", "relative_intensity": null, "raman_active": true, "kinetic_energy": "O 95%"}, {"frequency_cm-1": 289, "symmetry": "B3u (∥ a)", "relative_intensity": 24, "raman_active": false, "kinetic_energy": "O 70%, Co 30%"}, {"frequency_cm-1": 291, "symmetry": "B3g", "relative_intensity": null, "raman_active": true, "kinetic_energy": "O 95%"}, {"frequency_cm-1": 297, "symmetry": "B1u (∥ c)", "relative_intensity": 8, "raman_active": false, "kinetic_energy": "O 88%"}, {"frequency_cm-1": 297, "symmetry": "B1g", "relative_intensity": null, "raman_active": true, "kinetic_energy": "O 72%, Co 28%"}, {"frequency_cm-1": 310, "symmetry": "B2u (∥ b)", "relative_intensity": 0, "raman_active": false, "kinetic_energy": "O 89%"}, {"frequency_cm-1": 311, "symmetry": "Ag", "relative_intensity": null, "raman_active": true, "kinetic_energy": "O 82%, Co 18%"}, {"frequency_cm-1": 320, "symmetry": "B1u (∥ c)", "relative_intensity": 2, "raman_active": false, "kinetic_energy": "O 87%"}, {"frequency_cm-1": 329, "symmetry": "B3g", "relative_intensity": null, "raman_active": true, "kinetic_energy": "O 87%"}, {"frequency_cm-1": 358, "symmetry": "Ag", "relative_intensity": null, "raman_active": true, "kinetic_energy": "O 61%, Co 38%"}, {"frequency_cm-1": 361, "symmetry": "B2u (∥ b)", "relative_intensity": 3, "raman_active": false, "kinetic_energy": "O 62%, Co 38%"}, {"frequency_cm-1": 364, "symmetry": "Au", "relative_intensity": null, "raman_active": false, "kinetic_energy": "Co 80%, O 19%"}, {"frequency_cm-1": 366, "symmetry": "B2g", "relative_intensity": null, "raman_active": true, "kinetic_energy": "Co 79%, O 21%"}, {"frequency_cm-1": 619, "symmetry": "B3u (∥ a)", "relative_intensity": 100, "raman_active": false, "kinetic_energy": "O 89%", "motion": "stretches Co–O"}, {"frequency_cm-1": 619, "symmetry": "B1g", "relative_intensity": null, "raman_active": true, "kinetic_energy": "O 89%", "motion": "stretches Co–O"}, {"frequency_cm-1": 667, "symmetry": "B1u (∥ c)", "relative_intensity": 43, "raman_active": false, "kinetic_energy": "O 82%, Co 18%", "motion": "stretches Co–O"}, {"frequency_cm-1": 685, "symmetry": "B3g", "relative_intensity": null, "raman_active": true, "kinetic_energy": "O 76%, Co 24%", "motion": "stretches Co–O"}, {"frequency_cm-1": 695, "symmetry": "Ag", "relative_intensity": null, "raman_active": true, "kinetic_energy": "O 73%, Co 27%", "motion": "stretches Co–O"}, {"frequency_cm-1": 697, "symmetry": "B1u (∥ c)", "relative_intensity": 20, "raman_active": false, "kinetic_energy": "O 73%, Co 27%", "motion": "stretches Co–O"}, {"frequency_cm-1": 701, "symmetry": "B2u (∥ b)", "relative_intensity": 42, "raman_active": false, "kinetic_energy": "O 75%, Co 25%", "motion": "stretches Co–O"}, {"frequency_cm-1": 718, "symmetry": "B3g", "relative_intensity": null, "raman_active": true, "kinetic_energy": "O 83%, Co 16%", "motion": "stretches Co–O"}, {"frequency_cm-1": 720, "symmetry": "Ag", "relative_intensity": null, "raman_active": true, "kinetic_energy": "O 87%", "motion": "stretches Co–O"}, {"frequency_cm-1": 726, "symmetry": "B2u (∥ b)", "relative_intensity": 2, "raman_active": false, "kinetic_energy": "O 85%, Co 15%", "motion": "stretches Co–O"}, {"frequency_cm-1": 738, "symmetry": "B1u (∥ c)", "relative_intensity": 2, "raman_active": false, "kinetic_energy": "O 98%", "motion": "stretches Co–O"}, {"frequency_cm-1": 743, "symmetry": "B3g", "relative_intensity": null, "raman_active": true, "kinetic_energy": "O 93%", "motion": "stretches Co–O"}]}, "ground_state": {"method": "r²SCAN+U", "program": "dft", "energy_above_hull_meV_per_atom": 0, "magnetic_order": "antiferromagnetic"}, "notes_on_the_results": {"notes": ["The Born charges, as means over directions and each element's atoms, are 1.26 for Rb, 2.39 for Co and −1.64 for O. A line's dipole needn't follow from the mean Born charges, since their principal values run from 1.71 to 3.21 for Co and from −3.86 to −0.67 for O."]}, "run_times": {"this_property": ["r²SCAN+U finite-difference Γ-point phonons with their ground state (48 atoms, 16 k-points, spin-polarised): 9.9 min on 16 vCPUs (AMD EPYC).", "r²SCAN+U single point with Berry-phase polarisation, 24 runs (48 atoms, 45 k-points, spin-polarised): 32 s to 3.0 min each on 16 vCPUs (AMD EPYC), summing to 44 min.", "HSE06 single point (48 atoms, 6 k-points, spin-polarised): 67 s on 16 vCPUs (AMD EPYC).", "HSE06 DFPT permittivity and Born charges with their ground state (48 atoms, 6 k-points, further k-points of its own for the field's response, spin-polarised): 10 min on 32 vCPUs (AMD EPYC).", "Together these used 20 vCPU-hours."]}}